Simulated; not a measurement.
{"formula": "Al5O3N3", "space_group": "Pmm2", "property": "orbital make-up of the electronic states", "method": {"name": "r²SCAN, with Löwdin's projections of the states", "program": "our DFT code", "known_error": "In our tests on 61 crystals, our DFT code and VASP agreed within 0.05 eV on a centre and 1 point on a share nine times in ten, but another choice of orbitals often changes a share by 10 to 60% of itself, and typically moves a centre by 0.1 eV, or by 0.3 for an early metal's d and 0.7 for a metal's p."}, "notes": ["Our DFT code projects the states on free atoms' orbitals, made orthogonal by Löwdin's method, and our own script averages over energy, so counts and shares are approximate.", "A shell's centre is the mean energy of the middle 80% of its filled states, over all its element's atoms, and its marks are the means around their 10% and 90% points. Its count includes its share of the bonds, so a formally empty shell has one too.", "What a shell has below the lowest energy that is counted, as in the 2s bands of N, O and F, is left out, so its count can be short.", "Energies are from the valence-band top, and states are counted down to −12 eV. A shell may have gaps between its marks, so its centre is a mean and needn't be a level. Weight in a distant band can pull a mark far out, and the centre too.", "The shares of the highest filled and the lowest empty state are means over any states that are degenerate with them. Those within 0.3 eV can differ, since a flatter band nearby can outweigh that state.", "The remaining notes are on the crystal's structure and ground state.", "The gap in r²SCAN is typically 20 to 30% too narrow, by our tests."], "caution": "Some of these results are doubtful; see the notes after them.", "structure": {"cell": {"a": 3.059, "b": 9.286, "c": 4.369}, "sites": [["Al", "1a", 0, 0, 0], ["Al", "2g", 0, 0.3354, 0.0098], ["Al", "2h", 0.5, 0.1653, 0.5042], ["O", "1b", 0, 0.5, 0.8452], ["O", "2h", 0.5, 0.3075, 0.2291], ["N", "1c", 0.5, 0, 0.2529], ["N", "2g", 0, 0.1696, 0.7497]], "relaxed_in": "r²SCAN", "starting_structure": "a calculated one from the Alexandria database"}, "values": {"filled_shells": {"Al 3p": {"electrons_per_atom": 0.8, "centre_eV": -3.51, "lower_mark_eV": -5.8, "upper_mark_eV": -1.4}, "O 2p": {"electrons_per_atom": 5.2, "centre_eV": -3.1, "lower_mark_eV": -5.7, "upper_mark_eV": -0.9}, "N 2p": {"electrons_per_atom": 4.6, "centre_eV": -2.53, "lower_mark_eV": -5.2, "upper_mark_eV": -1.0}}, "shares_within_0.3_eV_of_the_valence_band_top_percent": {"O 2p": 94, "Al 3p": 3, "N 2p": 1, "the rest": 2}, "shares_within_0.3_eV_of_the_conduction_band_bottom_percent": {"Al 3p": 52, "N 2p": 4, "O 2p": 1, "the rest": 43}, "shares_of_the_highest_filled_state_percent": {"O 2p": 95, "Al 3p": 3, "N 2p": 1, "the rest": 1}, "shares_of_the_lowest_empty_state_percent": {"Al 3p": 69, "N 2p": 3, "the rest": 28}}, "ground_state": {"method": "r²SCAN", "program": "our DFT code", "energy_above_hull_meV_per_atom": 117, "magnetic_order": "none"}, "notes_on_the_results": {"notes": ["The rest of the states lies in shells that aren't named, such as most elements' outer s, or in no orbital, as between the atoms. At the conduction-band bottom it is so large that the named shells are a poor description."]}, "run_times": {"this_property": ["Our DFT code, r²SCAN single point with density of states (11 atoms, 144 k-points, 1,404-point k-mesh for the density of states): 12 s on 16 vCPUs (AMD EPYC)."]}}